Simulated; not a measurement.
{"formula": "AgPO4", "space_group": "C2/c", "property": "band gap under pressure", "method": {"name": "r²SCAN, from cells of slightly less and more volume with the shape and atoms relaxed, at 0 K", "program": "dft", "known_error": "In our tests of r²SCAN on nine mostly stiff crystals without moments, the gap's dE/d ln V was on average 1.0 eV from the measured one and its dE/dP 7 meV per GPa, though a soft crystal's error per GPa can be many times that."}, "notes": ["The remaining notes are on the crystal's structure and ground state.", "In our tests on oxides and fluorides of Cu or Ag that is beyond divalent, the gap in r²SCAN was typically 45 to 65% narrower than HSE06's, which may itself be too wide."], "caution": "The crystal's structure or ground state is in some doubt; see the notes after the results.", "values": {"gap_slope_with_pressure_meV_per_GPa": 72.0, "gap_slope_with_log_volume_eV": -2.05, "least_direct_gap_slope_with_log_volume_eV": -2.07, "hydrostatic_bulk_modulus_GPa": 28.5}, "structure": {"cell": {"a": 7.785, "b": 5.652, "c": 7.56, "beta": 97.63}, "sites": [["Ag", "4c", 0.25, 0.25, 0], ["P", "4e", 0, 0.0847, 0.25], ["O", "8f", 0.0176, 0.2373, 0.0835], ["O", "8f", 0.1692, 0.0601, 0.782]], "relaxed_in": "r²SCAN", "starting_structure": "a calculated one from the Alexandria database"}, "ground_state": {"method": "r²SCAN", "program": "dft", "energy_above_hull_meV_per_atom": 47, "band_gap_eV": 1.24, "magnetic_order": "none"}, "notes_on_the_results": {"notes": ["With 2% less and more volume (steps of 0.02 in ln V), and the shape and atoms relaxed, the pressure changes by +0.61 and −0.53 GPa, which is a bulk modulus of 28.5 GPa. Each 1% of volume changes a by 0.03%, b by 0.91% and c by 0.08%, and the angles too.", "The r²SCAN gap changes by +41 meV when squeezed and by −41 meV when stretched, so dE/d ln V is −2.05 eV and dE/dP is 72.0 meV per GPa.", "The least direct gap changes by +42 meV when squeezed and by −41 meV when stretched, so its dE/d ln V is −2.07 eV and its dE/dP is 72.7 meV per GPa.", "The remaining notes are on the crystal's structure and ground state.", "Learned potentials relaxed some other structures of this formula and put them higher, and DFT didn't calculate them, so one may still be lower."]}, "run_times": {"this_property": ["r²SCAN relaxation in a fixed cell, 7 runs (12 atoms, 256 k-points): from 10 s (1 step) to 21 s (4 steps) on 16 vCPUs, summing to 88 s.", "r²SCAN single point with band energies, 3 runs (12 atoms, 63 k-points): from 11 s (bands at 55 k-points) to 11 s (bands at 54 k-points) on 4 vCPUs (AMD EPYC), summing to 33 s.", "Together these used 26 vCPU-minutes."]}}